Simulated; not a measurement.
{"formula": "C7H15N3O6", "space_group": "P1", "property": "spin–orbit splittings at the band edges", "method": {"name": "r²SCAN with spin–orbit coupling", "program": "dft", "known_error": "In our tests on 11 semiconductors with no atom heavier than tellurium, r²SCAN's split-off energies were typically 5% under the measured ones (in Carrier and Wei, arXiv:cond-mat/0403409), while its gaps are usually too narrow, and its spin splittings have had only one test against measurement (Sakano et al., arXiv:1205.3005)."}, "notes": ["The bands, and so the gap, were made self-consistent with spin–orbit coupling, with no atom moved.", "Coordinates of k are in the reciprocal axes of the conventional cell.", "The remaining notes are on the crystal's structure and ground state.", "In a crystal of molecules, the gap in r²SCAN+rVV10 was typically 35 to 45% narrower than by G₀W₀ in our tests."], "structure": {"cell": {"a": 4.691, "b": 7.338, "c": 8.365, "alpha": 114.17, "beta": 90.57, "gamma": 105.3}, "sites": [["C", "1a", 0, 0, 0], ["C", "1a", 0.0414, 0.7876, 0.8958], ["C", "1a", 0.1195, 0.1579, 0.9216], ["C", "1a", 0.287, 0.6884, 0.3113], ["C", "1a", 0.3389, 0.4883, 0.1766], ["C", "1a", 0.5007, 0.8755, 0.2957], ["C", "1a", 0.9243, 0.0839, 0.7477], ["H", "1a", 0.0556, 0.6856, 0.2917], ["H", "1a", 0.1272, 0.064, 0.1311], ["H", "1a", 0.2032, 0.2045, 0.4383], ["H", "1a", 0.2355, 0.8017, 0.5763], ["H", "1a", 0.2561, 0.555, 0.4912], ["H", "1a", 0.3486, 0.1633, 0.8963], ["H", "1a", 0.4456, 0.8674, 0.1656], ["H", "1a", 0.5713, 0.7587, 0.5367], ["H", "1a", 0.5704, 0.0964, 0.5451], ["H", "1a", 0.5932, 0.6446, 0.861], ["H", "1a", 0.7282, 0.8645, 0.3061], ["H", "1a", 0.7663, 0.9887, 0.0158], ["H", "1a", 0.8191, 0.4765, 0.7945], ["H", "1a", 0.8826, 0.2352, 0.4337], ["H", "1a", 0.911, 0.3898, 0.0609], ["O", "1a", 0.0935, 0.3007, 0.4387], ["O", "1a", 0.2942, 0.7708, 0.8655], ["O", "1a", 0.4837, 0.0703, 0.4245], ["O", "1a", 0.5799, 0.454, 0.1904], ["O", "1a", 0.7441, 0.181, 0.7395], ["O", "1a", 0.9434, 0.9184, 0.6236], ["N", "1a", 0.1139, 0.3633, 0.0468], ["N", "1a", 0.3443, 0.7017, 0.4917], ["N", "1a", 0.7991, 0.6236, 0.8495]], "relaxed_in": "r²SCAN+rVV10", "starting_structure": "a measured one from the Crystallography Open Database"}, "values": {"r²SCAN_gap_without_the_coupling_eV": 5.01, "r²SCAN_gap_with_the_coupling_eV": 5.01, "valence_top_at": "zone-boundary point k = (0.5, 0, 0)", "conduction_bottom_at": "zone-boundary point k = (0.5, −0.5, 0)", "valence_spin_splitting_meV": 0, "valence_spin_splitting_coefficient_α_eV_Å": "under 0.05", "conduction_spin_splitting_meV": 0, "conduction_spin_splitting_coefficient_α_eV_Å": "under 0.05"}, "ground_state": {"method": "r²SCAN+rVV10", "program": "dft", "energy_above_hull_meV_per_atom": 120, "magnetic_order": "none"}, "notes_on_the_results": {"notes": ["Without the coupling, neither edge is a threefold level that lies clear of the other bands, so no split-off energy is given.", "Spins at the valence edge: the band's two branches lie within 1 meV of each other. Near the zone-boundary point k = (0.5, 0, 0) they have no splitting that is linear in k, or one with a coefficient under 0.05 eV Å.", "Spins at the conduction edge: the band's two branches lie within 1 meV of each other. Near the zone-boundary point k = (0.5, −0.5, 0) they have no splitting that is linear in k, or one with a coefficient under 0.05 eV Å."]}, "run_times": {"this_property": ["r²SCAN single point, 2 runs (31 atoms): 6 s (45 k-points) and 16 s (160 k-points) on 16 vCPUs (AMD EPYC).", "r²SCAN single point with band energies, 2 runs (31 atoms, 45 k-points): 12 s (bands at 153 k-points) and 13 s (bands at 67 k-points) on 16 vCPUs (AMD EPYC).", "r²SCAN+SOC single point with band energies (31 atoms, 45 k-points, with a search for the band edges over many further k-points): 41 s on 16 vCPUs (AMD EPYC).", "Together these used 23 vCPU-minutes."]}}